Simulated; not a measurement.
{"formula": "Ca2Sc2Sn2O", "space_group": "I4/mmm", "property": "orbital make-up of the electronic states", "method": {"name": "r²SCAN, with Löwdin's projections of the states", "program": "our DFT code", "known_error": "In our tests on 61 crystals, our DFT code and VASP agreed within 0.05 eV on a centre and 1 point on a share nine times in ten, but another choice of orbitals often changes a share by 10 to 60% of itself, and typically moves a centre by 0.1 eV, or by 0.3 for an early metal's d and 0.7 for a metal's p."}, "notes": ["Our DFT code projects the states on free atoms' orbitals, made orthogonal by Löwdin's method, and our own script averages over energy, so counts and shares are approximate.", "A shell's centre is the mean energy of the middle 80% of its filled states, over all its element's atoms, and its marks are the means around their 10% and 90% points. Its count includes its share of the bonds, so a formally empty shell has one too.", "What a shell has below the lowest energy that is counted, as in the 2s bands of N, O and F, is left out, so its count can be short.", "Energies are from the Fermi level, and states are counted down to −12 eV, or −17 for Sn 5s. A shell may have gaps between its marks, so its centre is a mean and needn't be a level. Weight in a distant band can pull a mark far out, and the centre too.", "Densities of states are of both spins, and are converged to about 5%, except beside narrow peaks and in dips. Those at the Fermi level are averaged over about 0.1 eV, so beside a steep edge they take in its tail.", "The rest of the states lies in shells that aren't named, such as most elements' outer s, or in no orbital, as between the atoms. Most metals' empty p shells aren't projected on, so their neighbours' counts and shares take in part of that weight.", "The empty d shell of Ca is projected on for the shares, and not for the counts.", "The d shells of Ca and Sc are wide enough to take in part of the neighbours' states, so their weight in the filled states and at the Fermi level can be too high.", "These states are calculated without spin–orbit coupling, which would split Sn 5p."], "caution": "The crystal's structure or ground state is in some doubt; see the notes after the results.", "values": {"filled_shells": {"Sc 3d": {"electrons_per_atom": 1.7, "centre_eV": -2.72, "lower_mark_eV": -6.6, "upper_mark_eV": -0.8}, "Sn 5s": {"electrons_per_atom": 1.6, "centre_eV": -7.43, "lower_mark_eV": -8.1, "upper_mark_eV": -5.1}, "Sn 5p": {"electrons_per_atom": 3.9, "centre_eV": -1.86, "lower_mark_eV": -3.1, "upper_mark_eV": -0.8}, "O 2p": {"electrons_per_atom": 5.1, "centre_eV": -5.79, "lower_mark_eV": -6.5, "upper_mark_eV": -5.0}}, "states_at_the_fermi_level_per_eV_per_atom": 0.1, "mean_states_per_eV_per_atom_in_ranges_from_the_fermi_level": {"−1.5 to 0 eV": 0.44, "−0.3 to 0 eV": 0.053, "0 to 0.3 eV": 0.2, "0 to 1.5 eV": 0.7}, "shares_at_the_fermi_level_percent": {"Sc 3d": 53, "Sn 5p": 31, "Ca 3d": 7, "O 2p": 2, "Sn 5s": 1, "the rest": 6}, "states_at_the_fermi_level_per_eV_per_atom_of_its_element": {"Ca 3d": 0.023, "Sc 3d": 0.18, "Sn 5s": 0.005, "Sn 5p": 0.11, "O 2p": 0.016}}, "structure": {"cell": {"a": 4.455, "c": 16.284}, "sites": [["Ca", "4e", 0, 0, 0.1678], ["Sc", "4c", 0, 0.5, 0], ["Sn", "4e", 0, 0, 0.3717], ["O", "2a", 0, 0, 0]], "relaxed_in": "r²SCAN", "starting_structure": "a calculated one from the Alexandria database"}, "ground_state": {"method": "r²SCAN", "program": "our DFT code", "energy_above_hull_meV_per_atom": 0, "magnetic_order": "none"}, "notes_on_the_results": {"notes": ["Within 1.5 eV of the Fermi level the density of states, per eV and atom and averaged over about 0.1 eV, is highest (1.16) at the upper end of that range. Within 1.5 eV of the Fermi level it is lowest (0.049) at −0.15 eV.", "The remaining notes are on the crystal's structure and ground state.", "The ground state's bands, in r²SCAN, touch or overlap only slightly, and that functional can close a real gap."]}, "run_times": {"this_property": ["Our DFT code, r²SCAN single point with density of states, 2 runs (7 atoms, 8×8×8 k-mesh, 15×15×15 k-mesh for the density of states): 15 to 17 s each on 16 vCPUs (AMD EPYC).", "Of these, the runs added for the analysis of the shells (methods run: r²SCAN) used 4.5 vCPU-minutes.", "Of these, the runs added for the analysis of the Fermi level (methods run: r²SCAN) used 4.0 vCPU-minutes.", "A calculation may also rest on runs that weren't added for it."]}}